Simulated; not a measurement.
{"material": "amorphous SiO₂/largely crystalline HfO₂ with an oxide layer of 50% Ge and 50% Tl", "family": "dipole layers between amorphous silica and largely crystalline hafnia", "design": {"dopant": "Tl", "codopant": "Ge", "share": 50}, "added_cations_1e14_per_cm2": {"Ge": 3.63, "Tl": 3.63}, "method": "Learned potentials made this structure. NEP89 quenched the two films, and PET-MAD relaxed them, and then, with every mass set to 25 u, melted the middle of the stack at 5000 K, held it at 3200 K for 4.5 ps, cooled it to 1400 K in 9 ps and then to 100 K, and relaxed it. r²SCAN at 500 eV (PAW, Γ point, dipole correction) then relaxed it for up to 12 steps, towards 0.12 eV/Å. Atoms tagged 0 stayed where the potentials put them, and those tagged 2 moved as one body. The undoped stacks' and crystalline oxides' values were calculated beforehand in the DFT code, with the same PAW files. A threshold shift is the vacuum step of a blank, which is the same stack with a layer of HfO₂, less this stack's.", "check_against_measurements": "This method missed its check: for six elements, differences between mean shifts were 0.32 V off, where 0.25 was allowed and predicting no change gives 0.44. That supports a large change's direction, and not its size. The other quantities are unchecked. No measured shift was compared for Ge. No measured shift was compared for Tl.", "limits": "There is no silicon channel, gate metal or fixed charge, and the layer was put at the interface by hand. The potentials have no explicit long-range electrostatics. PET-MAD's energies favour large dipoles more than r²SCAN's do, so it probably exaggerates differences between layers. The slab's free faces can set its gap. The melt's height is fixed by an assumed volume for each oxide, which the added thickness mostly repeats.", "note": "This is one small glass. Its step scatters from glass to glass by 0.6 to 1.2 V, depending on the layer, so only the mean of many is a prediction. A state's shares are as the DFT code divides it among the atoms, and another division would give other shares.", "zero_of_the_shifts": "The blank only adds HfO₂ to HfO₂, which should shift nothing, yet its vacuum step lies 0.26 ± 0.05 V from that of the stack with no layer, for an unknown cause. So the zero of these shifts is unsure by about that much, and those from the blank were mostly more negative than the measured ones.", "threshold_shift_of_all_cells_V": {"mean": -0.809, "standard_error": 0.084, "cells": 128, "mean_from_the_stack_with_no_layer": -0.544}, "r2SCAN": {"vacuum_step_hafnia_less_silica_eV": -0.871, "slab_gap_eV": 3.336, "highest_filled_state_shares": {"O": 0.76, "Si": 0.0, "Hf": 0.01, "Tl": 0.2, "Ge": 0.03}, "lowest_empty_state_shares": {"O": 0.31, "Si": 0.02, "Hf": 0.05, "Tl": 0.61, "Ge": 0.02}, "threshold_shift_V": -0.512, "largest_force_left_eV_per_angstrom": 0.105, "dopants": {"Ge": {"effective_coordination_number": 4.14, "oxygen_bond_angstrom": 1.776, "share_of_its_oxygens_on_Si": 0.06, "share_of_its_oxygens_on_Hf": 0.82}, "Tl": {"effective_coordination_number": 2.22, "oxygen_bond_angstrom": 2.468, "share_of_its_oxygens_on_Si": 0.36, "share_of_its_oxygens_on_Hf": 0.45}}, "Si_O_Si_bridges": 47, "oxygens_on_one_Si": 2, "O_O_bonds": 0}, "structure_from_the_learned_potentials": {"cell_angstrom": [10.5, 10.5, 29.0], "elements": "O O O O O O O O Si O Si O O O Si O Si O O Si O Si O O Si Si Si O O O Si O O O Si O Si O O O Si O O O O O O O O Si Si Si Si O Si O O O O Si O O Si O Si O Si O O O Si Si Hf O O Hf Hf O O O O Hf O O O O O Hf O Hf O O O O Hf O O Hf O Hf O Hf O O O O O O Hf O O O O Hf Hf Hf O Hf O O Hf O O O Hf O Hf O O O Hf Hf O O Hf O Hf O O O Hf O Hf O Tl Tl O O Ge O O Ge O Ge Ge O O O Tl Tl O O", "tags": "001010101101101100101000000111100101010101101000101000101111001110101011212122221212212111121121211212122211222212112122112122122122112111121211111111111111111111", "positions_angstrom": [[5.346, 7.885, 5.481], [6.791, 5.822, 5.882], [7.631, 10.059, 10.228], [0.037, 2.566, 6.697], [6.372, 6.224, 12.077], [3.437, 4.273, 8.116], [8.961, 5.763, 11.986], [1.665, 0.792, 5.729], [3.7, 9.461, 12.567], [7.474, 2.102, 10.193], [1.586, 2.216, 6.491], [7.342, 4.978, 9.986], [1.396, 9.824, 9.91], [2.336, 8.826, 7.227], [8.112, 0.846, 9.374], [1.713, 3.385, 9.907], [7.77, 0.373, 6.33], [4.191, 5.452, 5.857], [7.48, 3.678, 12.289], [1.474, 7.513, 7.704], [5.5, 2.17, 12.068], [8.383, 5.905, 6.151], [7.542, 0.557, 7.925], [5.347, 9.317, 7.677], [9.937, 8.491, 5.941], [5.214, 8.133, 8.792], [2.143, 9.734, 5.866], [0.351, 3.886, 12.039], [5.003, 8.494, 12.458], [3.863, 8.563, 9.614], [0.221, 0.183, 10.588], [5.153, 6.782, 7.877], [8.458, 3.424, 8.016], [2.893, 2.791, 12.124], [2.932, 2.97, 8.931], [3.809, 0.3, 11.67], [5.375, 6.476, 6.28], [7.548, 8.599, 12.319], [8.534, 5.994, 7.776], [2.534, 8.547, 11.843], [9.028, 3.075, 6.518], [7.765, 0.86, 12.468], [9.915, 4.926, 9.733], [8.937, 9.77, 6.031], [0.994, 6.345, 11.573], [9.098, 7.178, 5.404], [3.725, 9.862, 5.425], [1.899, 6.135, 6.924], [9.748, 0.839, 9.448], [8.52, 4.809, 8.887], [6.258, 7.804, 11.692], [2.922, 4.879, 6.685], [5.168, 9.394, 6.049], [10.449, 7.977, 7.396], [8.203, 9.943, 11.731], [0.84, 8.941, 5.162], [6.213, 7.884, 10.055], [0.862, 1.363, 11.468], [9.816, 9.826, 11.646], [1.414, 2.864, 11.415], [6.382, 10.398, 5.616], [2.355, 1.893, 7.877], [2.351, 8.532, 10.19], [4.066, 2.252, 9.849], [7.086, 2.203, 11.78], [8.192, 1.866, 5.822], [4.069, 1.876, 11.438], [2.261, 3.598, 5.893], [1.695, 7.339, 9.292], [8.988, 4.465, 5.667], [10.37, 5.296, 11.27], [7.507, 5.149, 11.612], [3.979, 2.324, 23.413], [5.147, 0.427, 16.218], [2.69, 4.077, 23.783], [5.607, 7.619, 18.533], [1.313, 4.076, 22.313], [0.191, 9.326, 22.016], [7.971, 5.819, 21.822], [7.965, 9.321, 21.822], [4.103, 3.929, 20.034], [3.976, 9.324, 23.413], [4.007, 2.543, 17.924], [5.444, 5.825, 22.015], [5.13, 7.574, 23.834], [6.837, 4.158, 20.033], [2.717, 9.324, 21.83], [5.506, 3.947, 18.39], [1.544, 4.129, 20.193], [0.314, 4.203, 18.484], [4.072, 7.537, 20.032], [7.935, 7.572, 23.774], [6.641, 2.188, 18.246], [10.211, 6.166, 18.329], [1.312, 7.577, 22.315], [1.57, 8.926, 18.232], [2.684, 0.574, 23.784], [3.011, 9.243, 19.703], [1.55, 7.387, 20.127], [3.981, 5.824, 23.411], [6.898, 0.592, 20.196], [6.564, 4.075, 22.308], [2.301, 0.715, 16.654], [10.376, 7.576, 23.838], [5.132, 4.074, 23.835], [2.687, 7.577, 23.786], [0.492, 3.564, 16.182], [1.319, 2.29, 18.358], [9.224, 9.324, 23.406], [2.721, 5.828, 21.829], [0.194, 2.326, 22.017], [5.44, 9.326, 22.018], [5.874, 4.431, 16.481], [9.226, 2.325, 23.406], [5.507, 0.454, 18.239], [0.498, 0.262, 18.159], [5.127, 0.575, 23.837], [2.879, 2.266, 19.756], [7.934, 0.577, 23.77], [10.374, 0.575, 23.834], [2.412, 2.893, 16.628], [9.372, 7.675, 20.191], [7.937, 4.077, 23.783], [6.866, 7.588, 20.169], [6.557, 0.576, 22.305], [7.968, 2.333, 21.822], [8.215, 9.478, 19.71], [0.196, 5.827, 22.022], [10.378, 4.073, 23.837], [4.111, 0.605, 19.742], [1.311, 0.576, 22.313], [9.226, 5.823, 23.408], [9.38, 0.765, 19.443], [2.234, 4.789, 17.819], [6.56, 7.576, 22.305], [4.618, 5.816, 18.398], [3.076, 5.656, 19.71], [6.859, 9.416, 18.224], [7.961, 6.055, 15.103], [2.719, 2.322, 21.831], [8.346, 5.91, 19.765], [5.441, 2.326, 22.017], [8.131, 2.402, 19.634], [9.387, 4.163, 19.994], [2.802, 5.859, 12.845], [7.726, 0.008, 15.209], [9.114, 3.135, 17.84], [3.415, 9.86, 14.127], [3.61, 0.606, 15.422], [5.685, 7.324, 16.435], [9.676, 9.09, 18.225], [9.492, 2.508, 16.191], [8.337, 2.424, 14.993], [0.214, 7.78, 18.954], [6.769, 5.921, 16.279], [10.046, 0.871, 16.55], [7.296, 6.105, 18.06], [1.597, 0.442, 20.1], [10.133, 6.107, 14.665], [3.318, 7.212, 16.013], [3.341, 2.294, 14.966], [4.318, 9.169, 18.134]]}, "structure_after_r2SCAN": {"cell_angstrom": [10.5, 10.5, 29.0], "elements": "O O O O O O O O Si O Si O O O Si O Si O O Si O Si O O Si Si Si O O O Si O O O Si O Si O O O Si O O O O O O O O Si Si Si Si O Si O O O O Si O O Si O Si O Si O O O Si Si Hf O O Hf Hf O O O O Hf O O O O O Hf O Hf O O O O Hf O O Hf O Hf O Hf O O O O O O Hf O O O O Hf Hf Hf O Hf O O Hf O O O Hf O Hf O O O Hf Hf O O Hf O Hf O O O Hf O Hf O Tl Tl O O Ge O O Ge O Ge Ge O O O Tl Tl O O", "tags": "001010101101101100101000000111100101010101101000101000101111001110101011212122221212212111121121211212122211222212112122112122122122112111121211111111111111111111", "positions_angstrom": [[5.346, 7.885, 5.481], [6.791, 5.822, 5.882], [7.665, 9.976, 10.183], [0.037, 2.566, 6.697], [6.352, 6.146, 12.057], [3.437, 4.273, 8.116], [8.939, 5.686, 12.006], [1.665, 0.792, 5.729], [3.686, 9.335, 12.513], [7.455, 2.032, 10.201], [1.586, 2.216, 6.491], [7.343, 4.924, 9.99], [1.403, 9.808, 9.87], [2.336, 8.826, 7.227], [8.115, 0.802, 9.376], [1.722, 3.394, 9.915], [7.77, 0.373, 6.33], [4.191, 5.452, 5.857], [7.48, 3.588, 12.289], [1.474, 7.513, 7.704], [5.482, 2.095, 12.062], [8.383, 5.905, 6.151], [7.542, 0.557, 7.925], [5.347, 9.317, 7.677], [9.937, 8.491, 5.941], [5.214, 8.133, 8.792], [2.143, 9.734, 5.866], [0.328, 3.838, 12.036], [5.032, 8.444, 12.367], [3.866, 8.57, 9.59], [0.225, 0.157, 10.563], [5.153, 6.782, 7.877], [8.458, 3.424, 8.016], [2.878, 2.758, 12.141], [2.932, 2.97, 8.931], [3.754, 0.247, 11.73], [5.375, 6.476, 6.28], [7.592, 8.489, 12.256], [8.534, 5.994, 7.776], [2.527, 8.453, 11.772], [9.028, 3.075, 6.518], [7.724, 0.743, 12.435], [9.909, 4.916, 9.735], [8.937, 9.77, 6.031], [0.968, 6.307, 11.581], [9.098, 7.178, 5.404], [3.725, 9.862, 5.425], [1.899, 6.135, 6.924], [9.749, 0.814, 9.43], [8.52, 4.809, 8.887], [6.283, 7.72, 11.648], [2.922, 4.879, 6.685], [5.168, 9.394, 6.049], [10.449, 7.977, 7.396], [8.217, 9.86, 11.693], [0.84, 8.941, 5.162], [6.23, 7.831, 10.019], [0.867, 1.336, 11.435], [9.833, 9.779, 11.611], [1.411, 2.839, 11.409], [6.382, 10.398, 5.616], [2.355, 1.893, 7.877], [2.35, 8.516, 10.146], [4.031, 2.209, 9.866], [7.068, 2.11, 11.79], [8.192, 1.866, 5.822], [4.037, 1.819, 11.459], [2.261, 3.598, 5.893], [1.699, 7.309, 9.28], [8.988, 4.465, 5.667], [10.349, 5.257, 11.283], [7.496, 5.063, 11.624], [3.861, 1.588, 23.366], [5.053, -0.198, 16.224], [2.572, 3.341, 23.736], [5.489, 6.887, 18.492], [1.196, 3.34, 22.266], [0.074, 8.59, 21.969], [7.854, 5.083, 21.775], [7.848, 8.585, 21.775], [3.988, 3.203, 20.011], [3.858, 8.588, 23.366], [3.857, 1.855, 17.904], [5.327, 5.089, 21.968], [5.012, 6.838, 23.787], [6.728, 3.448, 19.976], [2.6, 8.588, 21.783], [5.389, 3.217, 18.352], [1.43, 3.4, 20.155], [0.17, 3.493, 18.479], [3.953, 6.83, 19.98], [7.818, 6.837, 23.727], [6.517, 1.461, 18.226], [10.078, 5.45, 18.274], [1.195, 6.841, 22.268], [1.449, 8.215, 18.16], [2.567, -0.162, 23.737], [2.883, 8.524, 19.655], [1.428, 6.676, 20.068], [3.864, 5.088, 23.364], [6.777, -0.147, 20.146], [6.447, 3.34, 22.261], [2.176, 0.09, 16.607], [10.258, 6.841, 23.791], [5.014, 3.339, 23.788], [2.57, 6.841, 23.739], [0.333, 2.906, 16.181], [1.182, 1.602, 18.33], [9.106, 8.588, 23.358], [2.604, 5.092, 21.782], [0.076, 1.591, 21.97], [5.322, 8.591, 21.971], [5.757, 3.702, 16.446], [9.108, 1.59, 23.359], [5.407, -0.275, 18.249], [0.373, -0.433, 18.093], [5.01, -0.16, 23.79], [2.756, 1.552, 19.714], [7.817, -0.159, 23.724], [10.257, -0.161, 23.788], [2.27, 2.31, 16.629], [9.264, 6.958, 20.147], [7.82, 3.342, 23.736], [6.751, 6.836, 20.122], [6.44, -0.16, 22.258], [7.85, 1.597, 21.775], [8.108, 8.746, 19.662], [0.079, 5.091, 21.975], [10.261, 3.338, 23.79], [3.988, -0.121, 19.707], [1.193, -0.16, 22.266], [9.108, 5.087, 23.361], [9.255, 0.04, 19.39], [2.105, 4.117, 17.806], [6.442, 6.84, 22.258], [4.52, 5.081, 18.381], [2.972, 4.933, 19.673], [6.742, 8.68, 18.19], [7.762, 5.342, 15.0], [2.602, 1.586, 21.784], [8.215, 5.194, 19.719], [5.324, 1.591, 21.97], [8.014, 1.682, 19.6], [9.269, 3.449, 19.985], [2.827, 5.846, 12.775], [7.533, -0.564, 15.148], [8.974, 2.418, 17.834], [3.338, 9.485, 14.082], [3.532, 0.103, 15.451], [5.538, 6.612, 16.408], [9.555, 8.373, 18.17], [9.353, 1.834, 16.169], [8.184, 1.824, 14.98], [0.092, 7.062, 18.892], [6.609, 5.207, 16.224], [9.895, 0.184, 16.503], [7.194, 5.41, 17.987], [1.475, -0.286, 20.029], [9.961, 5.536, 14.839], [3.176, 7.024, 15.987], [3.267, 1.781, 14.989], [4.188, 8.451, 18.069]]}, "run_times": ["melt and quench of 2 cells with the learned potential PET-MAD, 64 runs (162 atoms): 2,270 to 5,699 s each on 4 vCPUs (AMD EPYC, Intel Xeon).", "r²SCAN relaxation, 128 runs (162 atoms): 89 to 699 s each on 16 vCPUs (AMD EPYC, Intel Xeon).", "HSE06 single point, 4 runs (162 atoms): 408 to 1,136 s each on 16 vCPUs (AMD EPYC, Intel Xeon)."]}